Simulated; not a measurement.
{"formula": "YBiO4", "space_group": "C2/c", "property": "infrared spectrum", "method": {"name": "r²SCAN, from the harmonic vibrations at Γ and the Born charges", "program": "dft", "known_error": "In our tests of r²SCAN on 200 measured infrared and Raman lines of 41 crystals, half of the frequencies were within 1.6% and nine in ten within 7%, soft ones worst, but no intensity was compared with a measurement."}, "notes": ["By symmetry, the optical modes are 8Ag + 10Bg, seen in Raman spectra alone; and 7Au + 8Bu, seen in infrared spectra alone.", "The lines are at their harmonic, transverse frequencies. Stability away from Γ wasn't calculated. Only some are described one by one, mostly the strongest. Intensities are areas, averaged over directions and for a mole of the formula as it's written. A relative one has the largest as 100, and is null where symmetry forbids the line. Brackets give the direction of the field that is absorbed. Only the main shares of the kinetic energy are given. A line with no motion named may still stretch bonds.", "The values leave out spin–orbit coupling.", "The remaining notes are on the crystal's structure and ground state.", "The gap in r²SCAN is typically 20 to 30% too narrow, by our tests."], "caution": "Some of these results are doubtful; see the notes after them.", "structure": {"cell": {"a": 7.219, "b": 11.115, "c": 5.237, "beta": 131.11}, "sites": [["Y", "4e", 0, 0.1352, 0.25], ["Bi", "4e", 0, 0.6035, 0.25], ["O", "8f", 0.1757, 0.2823, 0.6693], ["O", "8f", 0.2467, 0.472, 0.2342]], "relaxed_in": "r²SCAN", "starting_structure": "a calculated one from the Open Quantum Materials Database"}, "values": {"infrared_active_lines": 15, "strongest_line_cm-1": 369, "its_intensity_km_per_mol": 791, "total_intensity_km_per_mol": 4634, "highest_polar_longitudinal_frequency_cm-1": 651, "lines": [{"frequency_cm-1": 96, "symmetry": "Ag", "relative_intensity": null, "raman_active": true, "kinetic_energy": "Bi 70%, Y 17%"}, {"frequency_cm-1": 150, "symmetry": "Bu (⊥ b)", "relative_intensity": 40, "raman_active": false, "kinetic_energy": "O 68%, Y 25%"}, {"frequency_cm-1": 221, "symmetry": "Au (∥ b)", "relative_intensity": 38, "raman_active": false, "kinetic_energy": "O 82%, Y 18%"}, {"frequency_cm-1": 221, "symmetry": "Bu (⊥ b)", "relative_intensity": 51, "raman_active": false, "kinetic_energy": "Y 41%, O 37%, Bi 21%"}, {"frequency_cm-1": 357, "symmetry": "Bu (⊥ b)", "relative_intensity": 71, "raman_active": false, "kinetic_energy": "O 90%"}, {"frequency_cm-1": 369, "symmetry": "Au (∥ b)", "relative_intensity": 100, "raman_active": false, "kinetic_energy": "O 91%"}, {"frequency_cm-1": 370, "symmetry": "Bu (⊥ b)", "relative_intensity": 29, "raman_active": false, "kinetic_energy": "O 97%"}, {"frequency_cm-1": 482, "symmetry": "Bu (⊥ b)", "relative_intensity": 95, "raman_active": false, "kinetic_energy": "O 90%", "motion": "stretches Bi–O"}, {"frequency_cm-1": 574, "symmetry": "Bu (⊥ b)", "relative_intensity": 69, "raman_active": false, "kinetic_energy": "O 94%", "motion": "stretches Bi–O"}, {"frequency_cm-1": 641, "symmetry": "Ag", "relative_intensity": null, "raman_active": true, "kinetic_energy": "O 98%", "motion": "stretches Bi–O"}], "all_absorbing_lines_cm-1": [128, 136, 150, 204, 221, 221, 256, 357, 369, 370, 482, 523, 571, 574, 610], "their_relative_intensities": [24, 3, 40, 18, 38, 51, 19, 71, 100, 29, 95, 1, 14, 69, 15]}, "ground_state": {"method": "r²SCAN", "program": "dft", "energy_above_hull_meV_per_atom": 0, "magnetic_order": "none"}, "notes_on_the_results": {"notes": ["The second strongest line, at 482 cm⁻¹, is 95% as strong as the strongest, so a small error could make them change places.", "The Born charges, as means over directions and each element's atoms, are 4.10 for Y, 4.79 for Bi and −2.22 for O."]}, "run_times": {"this_property": ["r²SCAN DFPT Γ-point phonons, permittivity and Born charges with their ground state (12 atoms, 144 k-points, 288-point k-mesh for the field's response in a reduced basis): 3.6 min on 16 vCPUs (AMD EPYC)."]}}